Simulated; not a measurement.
{"formula": "Sr2Zr3O8", "space_group": "C2/m", "property": "point defect", "of": {"defect": "Cl on O's site", "site": ["O", "4i", 0.3972, 0, 0.5465]}, "method": {"name": "HSE06 supercell at one k-point, with the atoms held where r²SCAN left them after a search in PBEsol, and corrected for its size", "program": "VASP 6.6.1, with our DFT code for the band gap and the permittivities, and pydefect 0.10.1 for the correction"}, "notes": ["Charges from +1 to −1 were calculated, in a supercell of 65 atoms whose images lie 10.0 Å apart. There, at one mean-value k-point, away from Γ, VASP relaxed twelve defect structures with PBEsol, and then, with r²SCAN, the best at each charge that the defect held. A relaxation stops, often at its first step in the second functional, once it is predicted to gain under 4 meV more in the first or 8 meV in the second, and that gain is counted. One that runs out of steps may have up to 50 meV left. The size correction (after Kumagai and Oba) uses a static permittivity of 9.8 to 19.8 by axis. Of three sites it is on the one that is lowest at a charge of +1, by 0.35 and 0.54 eV in PBEsol. Its other charges were started only there, and on another site its levels may differ.", "Only the nearest neighbours are listed, so longer bonds may be left out.", "The remaining notes are on the crystal's structure and ground state.", "The gap in r²SCAN is typically 20 to 30% too narrow, by our tests."], "caution": "Some of these results are doubtful; see the notes after them.", "values": {"host_band_gap_eV": 5.5, "stable_charges": [1, 0], "further_charges_may_be_stable": true, "transition_levels": [{"charges": "+1/0", "above_valence_band_eV": null, "below_conduction_band_eV": null}]}, "structure": {"cell": {"a": 11.857, "b": 6.581, "c": 5.492, "beta": 110.93}, "sites": [["Sr", "4i", 0.2801, 0, 0.842], ["Zr", "2a", 0, 0, 0], ["Zr", "4h", 0, 0.2631, 0.5], ["O", "4i", 0.0966, 0, 0.4079], ["O", "4i", 0.3972, 0, 0.5465], ["O", "8j", 0.1037, 0.2163, 0.8916]], "relaxed_in": "r²SCAN", "starting_structure": "a guess, made by putting other elements into a structure that a learned potential had relaxed, and scaling its cell"}, "ground_state": {"method": "r²SCAN", "program": "our DFT code", "energy_above_hull_meV_per_atom": 62, "magnetic_order": "none"}, "notes_on_the_results": {"notes": ["VASP then ran HSE06 on two of the defect's structures and on the perfect cell, with the atoms held. Those are the states that were stable in r²SCAN or might become so, and the hybrid hasn't tested any other charge. The valence-band top is the perfect cell's highest level, moved by r²SCAN's step from its k-point to the true top, and the gap of 5.5 eV is HSE06's by our DFT code.", "As the Fermi level rises through the gap, the defect's charge goes from +1 to 0. (+1/0) isn't settled: at a charge of 0, the study in r²SCAN, with self-interaction taken out, traps its electron, and the hybrid binds it less than that study does, and by under 0.6 eV if at all, on a structure from that study. It isn't known whether the defect can turn negative.", "Counting from the valence-band top, the study from r²SCAN's energies, in the same gap, has (+1/0) at 4.71 eV. That study's energy at a charge of 0 isn't plain r²SCAN's, whose self-interaction tends to spread a carrier. The trapped electron's energy is taken from its orbital, as calculated in the same structure without that carrier.", "At a charge of +1, it has 2 Zr at 2.63 Å, 2 Sr at 2.81 to 3.31 Å and 4 O at 2.86 to 3.07 Å, where O had 2 Zr at 2.05 Å, 1 Sr at 2.48 Å and 3 O at 2.66 to 3.04 Å, and lies 0.6 Å off the site.", "With self-interaction taken out, the study in r²SCAN traps an electron 0.79 eV from the conduction-band bottom, at a charge of 0. Methods can differ by half an eV or more on such a carrier, even on one structure.", "At a charge of −1 the extra electrons spread widely from each of the search's usual starting structures that settled in PBEsol, whose conduction band lies too low. So four distorted starting structures were relaxed again at a k-point where that band lies 0.19 eV higher. None gave a settled structure with those electrons localised in the gap. A DX centre isn't ruled out.", "These further numbers aren't settled. A state at a charge of 0 isn't counted, since a carrier is bound less than in r²SCAN with its self-interaction taken out. If it is counted, then by HSE06's own states, at +1 and 0, (+1/0) lies 0.33 eV below the conduction-band bottom.", "No starting structure put a second electron into the first one's distortion, so a state with two may lie lower than any here, which would deepen its level or add one.", "HSE06 often makes so wide a gap too narrow, by a few tenths of an eV or, in the widest, by over 2 eV, so levels may lie further from one edge or both than is given, and one just inside the true gap may be missed."], "on_the_method": {"known_error": "Twenty donors' levels were 0.13 eV from measured ones on average, but the eight deeper than 0.1 eV were 0.3 off and the worst 1.2."}}, "run_times": {"this_property": ["Our DFT code, r²SCAN single point (13 atoms, 48 k-points): 6 s on 4 vCPUs (AMD EPYC).", "Our DFT code, HSE06 single point with band energies (13 atoms, 30 k-points, bands at 6 k-points): 82 s on 16 vCPUs (AMD EPYC).", "Our DFT code, r²SCAN single point with band energies (13 atoms, 100 k-points, bands at 4 k-points): 10 s on 4 vCPUs (AMD EPYC).", "Our DFT code, r²SCAN DFPT Γ-point phonons, permittivity and Born charges with their ground state (13 atoms, 48 k-points, further k-points of its own for the field's response): 20 s on 16 vCPUs (AMD EPYC).", "pydefect, finite-size charge corrections, 15 runs: 2 to 3 s each on 4 vCPUs (AMD EPYC), summing to 36 s.", "Its runs, timed or not, include those on the perfect crystal, and the semilocal search for the defect's structures."]}}